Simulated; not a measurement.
{"step": "RuO(Me-amd)* → RuO* + Me-amd*", "abbreviations": {"Me-amd": "N,N'-dimethylacetamidinate, C4H9N2"}, "face": "Ru(10-11)", "about": "Part of a network of reactions for the thermal atomic layer deposition of Ru on itself. The slab was cut from the crystal at rev-vdW-DF2's lattice (a = 2.711, c = 4.276 Å), and is 6.5 Å thick, with its lowest 50% of atoms held. In rev-vdW-DF2 its surface energy is 10% above that of the lowest face that was tried, (0001). In rev-vdW-DF2's tests of this slab with Cl, CO and an adatom, a finer k-mesh than the energies' moved an energy of adsorption by up to 0.02 eV (1.0%), a wider cell (where the site was the same) by 0.008 eV (0.4%), and more held layers by 0.09 eV (4.8%), where the percentages are of those energies' mean size.", "method": "Plane-wave PAW DFT in our DFT code. rev-vdW-DF2 made the structures and vibrations, from starts that learned potentials proposed, and r²SCAN+rVV10, optB88-vdW and RPBE are single points on those structures. optB88-vdW is close kin to rev-vdW-DF2, so their agreement shows little, and RPBE has no dispersion, so it binds large fragments too weakly. A star marks what is adsorbed. Each fragment is alone in its cell on a clean face, where a film that grows is crowded and rough. Energies are electronic, with no zero-point energy unless they say so. The slab is Ru56, with its lowest 28 atoms held, in a cell of 0.93 nm² by 25 Å, with a dipole correction. Its k-mesh is 2×2 shifted for structures and 3×3 for energies, which are extrapolated from a Gaussian smearing of 0.2 eV. Each energy had a search for lower electronic states. rev-vdW-DF2's also tested for a magnet, and the other methods have spin only where it found one. Wavenumbers are with the slab held still, so by the reduced mass the stretch of a bond to one of its atoms is too low, by up to about half where that atom is much the lighter. Reactants and products are each at their lowest found, and apart, from runs that aren't among those timed here. Atoms count as bonded within 1.22 times the sum of their covalent radii plus 0.1 Å, and hollows of different stacking aren't told apart.", "search": "The learned potential PET-MAD began 32 scans, and refined the lowest, which it also tried at 24 other places. Another learned potential climbed from 32 copies of the lowest tops. DFT tried 1 of the lowest paths, and a lower one may exist. Moves between sites and conformers are taken to be faster than the step. One calculator jumped between all these structures, which is the likely cause of any warning on its trajectory's energy.", "known_errors": ["Against 15 barriers of small molecules on Ru, Rh, Ir and NiAl, derived from measurements (three are those of functionals that match molecular beams, one of them RPBE), the mean absolute error was 0.41 eV (46% of the mean size) in rev-vdW-DF2, 0.50 (55%) in r²SCAN+rVV10, 0.35 (39%) in optB88-vdW and 0.16 (18%) in RPBE. On average rev-vdW-DF2 put the 7 from the gas 0.56 eV (77%) too low, the 5 splittings on the surface 0.29 eV (31%) too low and the 3 recombinations 0.28 eV (22%) too high. In rev-vdW-DF2, 29 differences between them of over 0.2 eV (0.87 on average) were 58% off, and 86% had the right sign. So rev-vdW-DF2 missed our pass mark (0.2 eV and 25%, with differences under 50% off and 85% right in sign). RPBE met it. Trends between faces are barely tested. No measured case had a halogen, a precursor or a large ligand, or was on Mo or a silicide.", "In all 26 whole reactions that were checked against tabulated enthalpies (of metal halides, carbonyls and RuO₄), all four methods put the way from the gaseous precursor to the film too far uphill, by a mean 1.6 to 1.9 eV a molecule (47% to 57% of the mean size). Their spread doesn't show this error, and how it's shared among the steps is unknown.", "A random 162 steps were searched again on PET-MAD alone, about three times as hard and from another seed. In rev-vdW-DF2 its top was over 0.1 eV lower (about 14% of a typical barrier) in 24, and that much higher in 11. Only 10 of the lower ones were converged saddles that lead to the products, and those were at most 0.5 eV lower.", "As a test of the program alone, VASP made r²SCAN+rVV10 single points on the same structures for 1099 steps of smaller fragments without spin. Its barriers differed from our DFT code's by a mean 0.004 eV (0.6% of their mean size), and by at most 0.03."], "outcome": "The top is a saddle that was converged on DFT's forces, with a negative curvature along its mode. DFT relaxations from its two sides gave the structures before and after it. Those could stop at 0.05 eV/Å, so either may be a shelf and no true minimum.", "top_above_the_reactants_eV": {"rev-vdW-DF2": 0.59, "r²SCAN+rVV10": 0.65, "optB88-vdW": 0.47, "RPBE": 0.02, "range": "0.63 eV, 146% of their mean size (0.18 eV without RPBE)"}, "reaction_energy_eV": {"rev-vdW-DF2": -0.02, "r²SCAN+rVV10": -0.05, "optB88-vdW": -0.01, "RPBE": -0.2, "range": "0.19 eV, of values near zero (0.04 eV without RPBE)", "signs": "too near zero to tell"}, "rates": {"about": "By transition-state theory, at kT/h over the highest in free energy of the top and the two sides, with no tunnelling, diffusion or count of equivalent paths. Where two fragments meet, a constant is per site, and is to be multiplied by both coverages. The adsorbate's atoms vibrate harmonically on a rigid slab, with imaginary modes and those under 50 cm⁻¹ raised to that, which understates the entropy of what is loosely bound.", "°C": [200, 300, 400], "forward": {"rev-vdW-DF2_zero_point_change_to_the_top_eV": 0.0, "rev-vdW-DF2_prefactor_over_the_top_at_300_°C_per_s": "1.2e+14", "log10_rate_constant_per_s": {"rev-vdW-DF2": [7.6, 8.8, 9.6], "r²SCAN+rVV10": [7.1, 8.3, 9.2], "optB88-vdW": [9.0, 9.9, 10.6], "RPBE": [13.0, 13.1, 13.1], "range": [5.9, 4.8, 3.9], "range_without_RPBE": [1.9, 1.6, 1.4]}}, "backward": {"rev-vdW-DF2_zero_point_change_to_the_top_eV": 0.0, "rev-vdW-DF2_prefactor_over_the_top_at_300_°C_per_s": "3.6e+13", "log10_rate_constant_per_s": {"rev-vdW-DF2": [7.1, 8.2, 9.0], "r²SCAN+rVV10": [6.1, 7.4, 8.3], "optB88-vdW": [8.4, 9.3, 10.0], "RPBE": [10.4, 10.9, 11.2], "range": [4.3, 3.5, 2.9], "range_without_RPBE": [2.3, 1.9, 1.7]}}}, "in_rev-vdW-DF2": {"apart": {"RuO(Me-amd)*": "Ru to 4 Ru; N to 2 Ru; C to 1 Ru; N to 1 Ru; O to 2 Ru", "RuO*": "Ru to 4 Ru; O to 2 Ru", "Me-amd*": "N to 2 Ru (×2); C to 2 Ru"}, "along_the_path": {"before": {"eV_against_the_top_on_the_structures_mesh": -0.32, "parting_Ru1–N12_Å": 2.19, "bonded": "Ru to 4 Ru; N to 1 Ru (×2); O to 2 Ru"}, "top": {"eV_against_the_top_on_the_structures_mesh": 0.0, "parting_Ru1–N12_Å": 2.91, "bonded": "Ru to 4 Ru; N to 1 Ru (×2); O to 2 Ru"}, "after": {"eV_against_the_top_on_the_structures_mesh": -0.55, "parting_Ru1–N12_Å": 4.5, "bonded": "Ru to 4 Ru; N to 2 Ru (×2); O to 2 Ru"}}, "at_the_top": {"bonds_to_the_slab_Å": {"Ru1–Ru(s)": [2.4, 2.42, 2.62, 2.64], "N6–Ru(s)": [2.06], "N12–Ru(s)": [2.08], "O17–Ru(s)": [2.05, 2.06]}, "own_bonds_Å": {"C2–N6": 1.47, "N6–C7": 1.33, "C7–C8": 1.51, "C7–N12": 1.36, "N12–C13": 1.47, "Ru1–O17": 1.97}, "bader_charge_e": -0.94, "bader_charges_e": {"Ru1": 0.29, "C2": 0.32, "N6": -1.08, "C7": 0.99, "C8": 0.02, "N12": -1.07, "C13": 0.31, "O17": -0.87}, "work_function_eV": {"clean": 5.2, "with_it": 3.72}, "d_band_centre_of_the_bonded_atoms_when_clean_eV": -1.38, "largest_move_of_a_slab_atom_Å": 0.16, "wavenumbers_cm-1": "100i 56 68 89 99 116 149 165 178 198 241 248 263 300 310 355 372 443 514 527 542 617 804 949 999 1012 1064 1073 1084 1115 1117 1327 1349 1361 1388 1401 1408 1415 1418 1434 1454 1467 2857 2885 2930 2939 2946 2963 2978 3016 3081", "structure_Å": "Ru1 0.00 0.00 1.45; C2 3.13 -3.74 2.91; H3 4.15 -3.92 3.29; H4 2.40 -3.76 3.73; H5 2.87 -4.58 2.24; N6 3.06 -2.49 2.14; C7 3.01 -1.34 2.81; C8 3.18 -1.31 4.31; H9 2.22 -1.11 4.82; H10 3.57 -2.25 4.70; H11 3.88 -0.51 4.60; N12 2.82 -0.17 2.15; C13 2.94 1.07 2.94; H14 2.32 1.06 3.85; H15 3.99 1.27 3.22; H16 2.59 1.92 2.32; O17 -1.95 0.02 1.68; Ru(s) 0.80 1.50 -0.28; Ru(s) 0.79 -1.45 -0.30; Ru(s) -1.83 1.39 0.16; Ru(s) -1.84 -1.34 0.15; Ru(s) 3.05 -2.69 0.09; Ru(s) 3.02 0.03 0.09"}}, "run_times": ["a search for a fragment's poses with the learned potential PET-MAD (73 atoms): 535 s on 16 vCPUs (AMD EPYC).", "a search for a step's saddles with the learned potential PET-MAD (73 atoms): 1,029 s on 16 vCPUs (AMD EPYC).", "rev-vdW-DF2 search for a saddle and its ends in our DFT code, with the learned potential PET-MAD choosing the steps (73 atoms): 710 s on 16 vCPUs (AMD EPYC).", "rev-vdW-DF2 relaxation of a slab in our DFT code (56 atoms): 27 s on 16 vCPUs (AMD EPYC).", "rev-vdW-DF2 single point on a slab in our DFT code, with a search for lower electronic states, 3 runs (56 to 73 atoms): 19 to 386 s each on 16 vCPUs (AMD EPYC).", "r²SCAN+rVV10 single point on a slab in our DFT code, with a search for lower electronic states, 2 runs (56 to 73 atoms): 107 to 176 s each on 16 vCPUs (AMD EPYC).", "optB88-vdW single point on a slab in our DFT code, with a search for lower electronic states, 2 runs (56 to 73 atoms): 62 to 68 s each on 16 vCPUs (Intel Xeon).", "RPBE single point on a slab in our DFT code, with a search for lower electronic states, 2 runs (56 to 73 atoms): 29 to 54 s each on 16 vCPUs (AMD EPYC, Intel Xeon).", "searches for saddles and their ends with a learned potential, and not DFT (73 atoms): 32 s on one shared H100.", "rev-vdW-DF2 force constants of an adsorbate by finite differences in our DFT code, 3 runs (73 atoms): 472 to 1,306 s each on 16 vCPUs (AMD EPYC, Intel Xeon)."]}